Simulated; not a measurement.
{"subject": "Segregation of Zr in place of Hf, at charge 0, to the (101) twin boundary of HfO2 (monoclinic)", "series": ["Guests in place of Hf at the (101) twin boundary of HfO2 (monoclinic), in which the guest or its charge changes", "Zr in place of Hf, at charge 0, at the grain boundaries of HfO2 (monoclinic), in which the boundary changes"], "method": "Plane-wave PAW r²SCAN in our DFT code, at a cutoff of 540 eV, with no spin–orbit coupling, zero-point energy or entropy. The periodic cell has 240 sites and one guest for every 0.82 nm² of the boundary, 9.5 Å from its images. Its size is fixed, and its second boundary is 16.9 Å away. The learned potential PET-MAD proposed forms at the boundary from 49 starts. r²SCAN relaxed 6 of those forms, mostly the likeliest to be lowest, and then 3 distortions of its lowest. The perfect crystal, in a cell of 240 sites, was searched likewise. Throughout, the perfect crystal included, the guest replaces one Hf atom. It may prefer another sort of site, which isn't compared here. A guest beside a vacancy wasn't tried, and a large one may lie lower there. Relaxations ran to 0.015 eV/Å, looser than the program's default, on 2 k-points with a Gaussian smearing of 0.01 eV. Each energy is a single point, with a search for lower electronic states, extrapolated to no smearing. The other cells' meshes are about as dense. The other methods are such single points on r²SCAN's lowest structures, scaled to their own volume of HfO2: HSE06 (510 eV, lengths × 1), DD-PBE0 (510 eV, lengths × 1.001) and PBEsol (510 eV, lengths × 0.9974). DD-PBE0 is the dielectric-dependent hybrid, with 22.0% of exact exchange, from r²SCAN's ε∞ of the crystal. The hybrids' search is the program's lighter one, without its test of stability. Levels are one-electron energies, averaged over the k-points and counted from the perfect crystal's valence edge in the same method. Up to four near the gap are listed, if they lie in it or have a fifth of their weight near the guest. Neighbours are an element's atoms up to 1.25 times as far as its nearest. A segregation energy is a form's energy less that of the guest's lowest form in the perfect crystal, so a negative one means that the boundary binds it. Whether the guest would dissolve or precipitate isn't tested.", "known_errors": "In our tests on 5 cases in oxides, twice the area moved the lowest segregation energy by 0.07 eV on average (12% of the mean size, and at most 0.29 eV). Harder searches on other potentials found a form over 0.05 eV lower, in the bulk or at the boundary, in none of 12 random cases.", "lab_check": "Our segregation energies in oxides have no lab check, as we found no usable measurement.", "clean_boundary": {"method": "r²SCAN", "crystal": "monoclinic", "disorientation_deg": 180.0, "energy_J_m2": 0.624, "excess_volume_A": 0.1, "work_of_separation_J_m2": 3.02, "roomiest_hole_radius_A": 2.08, "roomiest_hole_radius_in_the_bulk_A": 2.03, "repeat_in_coincidence_cells": 1, "found_by": "A search of 1,187 trials on interatomic potentials, ranked by the learned PET-MAD, varied the grains' slide, the boundary's number of atoms and its repeat, at the crystal's composition. r²SCAN relaxed the lowest candidates, and this is the lowest of those that ended soundly, or the simplest that ties with it."}, "gap_of_the_perfect_crystal_eV": {"r²SCAN": 4.59, "HSE06": 5.68, "DD-PBE0": 6.15, "PBEsol": 4.0}, "in_the_perfect_crystal": [{"form": "in place of Hf", "r²SCAN": {"site_without_the_guest": {"neighbours": "7 O at a mean 2.15 Å", "Voronoi_volume_A3": 9.2}, "guest_to_neighbours_A": {"O": [2.05, 2.06, 2.15, 2.15, 2.18, 2.25, 2.26]}, "guest_Voronoi_volume_A3": 9.4, "largest_move_of_the_host_A": 0.02, "guest_Bader_charge_e": 2.69, "levels": []}, "HSE06": {"levels": []}}], "at_the_boundary": [{"form": "in place of Hf, on the plane (the roomiest site)", "such_places_per_nm2": 4.86, "r²SCAN": {"site_without_the_guest": {"neighbours": "7 O at a mean 2.18 Å", "Voronoi_volume_A3": 9.7}, "guest_to_neighbours_A": {"O": [2.06, 2.06, 2.08, 2.11, 2.28, 2.34, 2.41]}, "guest_Voronoi_volume_A3": 9.8, "largest_move_of_the_host_A": 0.03, "guest_Bader_charge_e": 2.69, "levels": [{"eV": 4.7, "filling": 0.0, "share_on_the_guest": 0.31, "share_within_3.2_A": 0.48}], "segregation_energy_eV": -0.05}, "HSE06": {"levels": [{"eV": 5.83, "filling": 0.0, "share_on_the_guest": 0.28, "share_within_3.2_A": 0.44}]}}, {"form": "in place of Hf, 1.6 Å from the plane", "such_places_per_nm2": 4.86, "r²SCAN": {"site_without_the_guest": {"neighbours": "7 O at a mean 2.16 Å", "Voronoi_volume_A3": 9.5}, "guest_to_neighbours_A": {"O": [2.02, 2.13, 2.15, 2.17, 2.19, 2.19, 2.31]}, "guest_Voronoi_volume_A3": 9.7, "largest_move_of_the_host_A": 0.02, "guest_Bader_charge_e": 2.68, "levels": [{"eV": 4.74, "filling": 0.0, "share_on_the_guest": 0.28, "share_within_3.2_A": 0.45}], "segregation_energy_eV": -0.04}}, {"form": "in place of Hf, 3.5 Å from the plane", "such_places_per_nm2": 4.86, "r²SCAN": {"site_without_the_guest": {"neighbours": "7 O at a mean 2.15 Å", "Voronoi_volume_A3": 9.3}, "guest_to_neighbours_A": {"O": [2.05, 2.06, 2.15, 2.18, 2.21, 2.22, 2.27]}, "guest_Voronoi_volume_A3": 9.5, "largest_move_of_the_host_A": 0.02, "guest_Bader_charge_e": 2.69, "levels": [{"eV": 4.73, "filling": 0.0, "share_on_the_guest": 0.18, "share_within_3.2_A": 0.3}], "segregation_energy_eV": -0.02}}, {"form": "in place of Hf, 3.4 Å from the plane", "such_places_per_nm2": 4.86, "r²SCAN": {"site_without_the_guest": {"neighbours": "7 O at a mean 2.15 Å", "Voronoi_volume_A3": 9.3}, "guest_to_neighbours_A": {"O": [2.04, 2.11, 2.15, 2.15, 2.16, 2.24, 2.25]}, "guest_Voronoi_volume_A3": 9.4, "largest_move_of_the_host_A": 0.02, "guest_Bader_charge_e": 2.69, "levels": [{"eV": 4.73, "filling": 0.0, "share_on_the_guest": 0.18, "share_within_3.2_A": 0.31}], "segregation_energy_eV": -0.01}}, {"form": "in place of Hf, 1.7 Å from the plane (the tightest site)", "such_places_per_nm2": 4.86, "r²SCAN": {"site_without_the_guest": {"neighbours": "7 O at a mean 2.15 Å", "Voronoi_volume_A3": 9.2}, "guest_to_neighbours_A": {"O": [2.07, 2.07, 2.09, 2.12, 2.18, 2.26, 2.34]}, "guest_Voronoi_volume_A3": 9.3, "largest_move_of_the_host_A": 0.02, "guest_Bader_charge_e": 2.7, "levels": [], "segregation_energy_eV": 0.0}}], "lowest_form": {"segregation_energy_eV": {"r²SCAN": -0.05, "HSE06": -0.04, "DD-PBE0": -0.04, "PBEsol": -0.04}, "agreement": "In r²SCAN, HSE06, DD-PBE0 and PBEsol the value is within 0.05 eV of zero.", "second_code": "On the same structures and the relaxations' k-points, VASP's r²SCAN differs from our DFT code's by -0.013 eV."}, "cohesion": {"method": "The cell is parted at a weak cut, though not the weakest, by 13 Å of vacuum, with a dipole correction, and relaxed. The change in the work of separation is the guest's energy on the faces less that in its lowest form at the boundary (Rice and Wang's measure), so a positive one strengthens it and a negative one embrittles it. This is ideal brittle parting, with no plasticity, and it matters only as far as the guest gathers there. r²SCAN relaxed 4 of the potential's forms on the faces.", "lab_check": "Too few measurements could be compared to pass or fail our changes to cohesion in oxides. r²SCAN had the wrong sign for the only guest with a value, which loose tests find to strengthen Al₂O₃'s boundaries.", "with_the_guest_in_its_lowest_form_on_or_just_under_either_face": {"form": "in place of Hf, 0.6 Å beneath the outermost plane of a face that ends in O, though open to the vacuum", "r²SCAN": {"site_without_the_guest": {"neighbours": "5 O at a mean 2.04 Å"}, "guest_to_neighbours_A": {"O": [1.95, 2.03, 2.07, 2.07, 2.14]}, "largest_move_of_the_host_A": 0.03, "guest_Bader_charge_e": 2.57, "levels": [{"eV": 4.48, "filling": 0.0, "share_on_the_guest": 0.45, "share_within_3.2_A": 0.65}, {"eV": 4.57, "filling": 0.0, "share_on_the_guest": 0.32, "share_within_3.2_A": 0.56}], "segregation_energy_eV": -0.1}, "HSE06": {"levels": [{"eV": 5.45, "filling": 0.0, "share_on_the_guest": 0.23, "share_within_3.2_A": 0.47}, {"eV": 5.49, "filling": 0.0, "share_on_the_guest": 0.17, "share_within_3.2_A": 0.29}, {"eV": 5.59, "filling": 0.0, "share_on_the_guest": 0.21, "share_within_3.2_A": 0.33}, {"eV": 5.7, "filling": 0.0, "share_on_the_guest": 0.18, "share_within_3.2_A": 0.31}]}, "change_in_work_of_separation_eV_per_guest": {"r²SCAN": -0.05, "HSE06": -0.07, "DD-PBE0": -0.06, "PBEsol": -0.05}, "at_this_coverage": {"r²SCAN": {"J_m2": -0.01, "percent_of_the_clean_work": -0.3}}, "agreement": "In HSE06 and DD-PBE0 it lowers the work of this parting, which may not be the easiest. In r²SCAN and PBEsol the value is within 0.05 eV of zero. They span 0.02 eV, or 29% of the largest."}, "with_the_guest_left_where_that_cut_finds_it": "That cut misses the guest, which stays 1.6 Å under a face."}, "structure": {"about": "The lowest form at the boundary, relaxed in r²SCAN, in Å, from the guest outwards. The boundary is normal to z.", "cell": [[5.182, 7.943, 0.0], [-5.182, 7.943, 0.0], [0.0, 0.0, 33.82]], "atoms": "Zr 0.00 0.00 0.00; O 0.91 -0.45 -1.79; O -1.69 -1.17 -0.17; O -1.11 1.08 -1.39; O 1.22 0.17 1.70; O 1.14 1.98 -0.06; O 1.14 -2.02 0.32; O -1.35 0.29 1.98; O -1.66 2.78 0.44; Hf -0.34 0.49 -3.24; Hf -2.52 -1.46 1.77; Hf 2.28 -1.98 -1.61; O -1.11 -2.89 1.63; Hf 2.66 -1.46 1.76; Hf 2.28 1.99 1.88; Hf 0.09 -0.05 3.59; O -1.71 -1.00 -3.00; O 3.51 -1.17 -0.18; Hf -2.52 2.52 -1.50; O 1.20 2.09 -3.03; Hf -2.91 -1.98 -1.62; Hf 2.67 2.52 -1.50; O 1.20 -1.88 3.29; Hf 0.01 3.97 0.26; Hf 0.01 -3.98 0.26; Hf -2.91 1.99 1.88; O 0.91 3.53 2.04; O 1.22 -3.81 -1.44; O -1.34 -3.68 -1.69; O -3.96 0.17 1.70; O 3.84 0.29 1.96; O 1.50 1.41 3.82; O -1.46 -1.67 3.79; O 4.07 1.08 -1.37; O -1.46 2.31 -3.54; O 1.22 4.14 -1.44; O 1.51 -2.56 -3.56; O -4.28 -0.45 -1.78; O 3.47 -1.00 -3.00; O -1.71 2.97 3.27; O -1.34 4.26 -1.69; O 1.15 0.05 -4.71; Hf -0.34 -3.48 3.49; O 0.91 -4.42 2.04; Hf 0.09 3.92 -3.32; O -1.07 0.97 4.94; Hf -5.18 0.00 0.00; Hf 0.09 -4.02 -3.32; O -1.38 0.25 -5.20; O -1.12 5.04 1.63; O -1.66 -5.15 0.44; O -3.68 1.41 3.82; O 3.72 -1.67 3.79; O 0.78 -0.71 5.49; O -1.06 -3.00 -4.68; Hf -0.35 4.46 3.49; Hf -2.49 -1.57 -4.90; Hf 2.25 1.87 -5.01; Hf 2.69 -1.57 -4.90; Hf 4.84 0.49 -3.23; O 1.12 5.93 0.32; O 1.13 -5.98 -0.06; Hf -2.93 1.87 -5.01; Hf 2.25 -2.10 5.27; O -1.71 -4.97 3.27; O -4.03 0.05 -4.71; Hf -2.50 2.40 5.16; O 0.78 3.26 -5.23; Hf -5.10 -0.05 3.59; Hf 2.69 2.40 5.16; Hf -2.93 -2.10 5.27; O 1.15 -3.92 4.97; O 3.81 0.26 -5.20; O 1.15 4.02 4.97; O 4.11 0.97 4.94; O 1.50 5.38 -3.56; O 1.20 -5.85 -3.03; Hf 0.10 -0.19 -6.70; O -1.38 -3.72 5.46; O -1.46 -5.64 -3.53; O 1.20 -2.01 -6.39; Hf -0.35 0.35 6.85; O -1.06 4.94 -4.68; O -1.82 -1.04 6.63; O 1.19 6.06 3.29; O -1.38 4.23 5.46; O 1.20 1.96 6.66; O 0.78 -4.68 -5.23; O -4.40 -0.71 5.49; O 1.58 1.19 -6.93; O -1.82 2.93 -6.37; O -1.46 -1.80 -6.88; O 3.36 -1.04 6.63; Hf -0.35 -3.62 -6.59; O -1.46 2.17 7.15; O 1.57 -2.78 7.19; Hf -0.35 4.32 -6.59; O -3.61 1.19 -6.93; Hf 0.09 3.78 6.96; O 3.73 -1.80 -6.88; Hf 0.10 -4.16 6.96; O -1.01 0.89 -8.04; O -1.81 -5.01 -6.37; O 3.72 2.17 7.15; Hf 4.83 0.35 6.85; O 1.13 -0.09 8.34; O 0.77 -0.86 -8.61; O 1.20 5.94 -6.39; O -1.02 -3.08 8.31; Hf -2.50 2.27 -8.28; O -1.39 0.13 8.84; Hf 2.25 -2.24 -8.37; O 1.57 5.16 7.19; Hf 2.69 2.27 -8.28; O 1.20 -5.98 6.66; O 1.13 3.88 -8.07; Hf -2.50 -1.70 8.54; Hf 2.24 1.73 8.63; O 4.17 0.89 -8.04; O 1.13 -4.06 -8.07; Hf 2.68 -1.70 8.54; Hf -2.94 -2.24 -8.37; O -4.05 -0.09 8.34; Hf -2.94 1.73 8.63; O 0.76 3.11 8.87; O -1.38 -3.84 -8.58; O -1.38 4.10 -8.58; O 3.80 0.12 8.84; O -1.02 4.86 8.31; O -4.42 -0.86 -8.61; O -1.83 -1.16 -9.73; Hf -0.35 0.22 -9.96; O 1.21 1.83 -9.77; O 0.76 -4.83 8.87; Hf 0.10 7.76 -6.69; O 1.20 -2.14 10.03; Hf 0.09 -0.32 10.32; O 3.36 -1.16 -9.73; O -1.83 2.81 9.99; O -1.45 2.04 -10.26; Hf 0.10 3.66 -10.06; O -3.98 1.83 -9.77; O 1.56 1.07 10.54; O -1.46 -1.93 10.52; O 1.57 -2.90 -10.28; Hf -0.35 -3.75 10.22; Hf 0.10 -4.29 -10.06; Hf -0.35 4.19 10.22; Hf 4.83 0.22 -9.96; O 3.73 2.04 -10.26; O -3.62 1.07 10.54; O 3.73 -1.93 10.52; O -1.83 -5.13 9.99; O 1.13 -0.22 -11.45; O 1.57 5.05 -10.28; O 1.20 5.80 10.03; O -1.03 0.74 11.68; O -1.03 -3.23 -11.42; O -1.40 -0.01 -11.95; Hf -2.50 -1.84 -11.64; Hf 2.24 1.60 -11.75; Hf 2.68 -1.84 -11.64; O -4.05 -0.22 -11.45; Hf -2.94 1.60 -11.75; O 0.81 -0.94 12.23; Hf -2.50 2.13 11.90; O 1.13 3.75 11.71; O 0.81 3.04 -11.97; Hf 2.68 2.13 11.90; O -1.03 4.71 -11.42; O 4.15 0.74 11.68; Hf 2.24 -2.37 12.01; O 1.13 -4.19 11.71; O 3.78 -0.01 -11.95; Hf -2.94 -2.37 12.01; Hf 0.09 7.63 10.32; O -1.40 3.96 12.21; O -1.40 -3.99 12.21; O 0.81 -4.91 -11.97; O -4.37 -0.94 12.23; O 1.21 -2.27 -13.12; Hf 0.09 -0.46 -13.42; O -1.75 2.60 -13.10; O -1.76 -1.38 13.36; O 1.21 1.70 13.38; Hf -0.34 0.08 13.59; O 1.46 1.03 -13.65; O 3.43 2.60 -13.10; O -1.45 -2.06 -13.62; O 3.43 -1.38 13.36; Hf -0.34 -3.89 -13.33; Hf -0.34 4.06 -13.33; O -3.97 1.70 13.38; O -1.45 1.91 13.88; Hf 0.09 3.51 13.68; O -3.72 1.03 -13.65; O 3.73 -2.06 -13.62; O 1.46 -2.94 13.91; O 1.21 5.67 -13.12; Hf 0.09 -4.43 13.68; Hf 4.84 0.08 13.59; O 3.73 1.91 13.88; O 1.46 5.00 13.91; O -1.16 0.48 -14.87; O 1.08 -0.26 15.22; O 0.86 -1.04 -15.28; Hf 0.09 7.48 -13.42; Hf -2.53 2.02 -15.04; Hf 2.66 2.02 -15.04; O 4.02 0.48 -14.87; O 1.09 3.72 -14.95; Hf 2.27 -2.48 -15.15; O -1.48 -0.13 15.47; O -1.16 -3.49 15.13; O 1.09 -4.23 -14.95; Hf -2.91 -2.48 -15.15; Hf -2.53 -1.96 15.30; Hf 2.27 1.49 15.41; Hf 2.66 -1.96 15.30; Hf -2.91 1.49 15.41; O -1.48 3.84 -15.21; O -4.10 -0.26 15.22; O -1.16 4.45 15.13; O -1.48 -4.10 -15.21; O 0.86 2.93 15.54; O 3.70 -0.13 15.47; O -4.32 -1.04 -15.28; O 0.86 -5.01 15.54; O 1.42 1.21 -16.47; Hf -0.26 0.04 -16.65; O -1.38 -1.93 -16.59; O -3.77 1.21 -16.47; O 1.42 -2.76 16.73; O -1.38 2.04 16.85; O 3.80 -1.93 -16.59; Hf -0.26 -3.94 -16.91; Hf 4.93 0.04 -16.65; Hf -0.26 4.01 -16.91; O 3.80 2.04 16.85; O 1.42 5.18 16.73"}, "run_times": ["relaxations with the learned potential PET-MAD, which propose the guest's sites, 3 runs (240 atoms): 282 to 717 s each on 16 vCPUs (AMD EPYC).", "r²SCAN relaxation in our DFT code, 16 runs (240 atoms): 148 to 782 s each on 16 vCPUs (AMD EPYC, Intel Xeon).", "r²SCAN single point, with a search for lower electronic states, in our DFT code (240 atoms): 31 s on one H200.", "r²SCAN single point, with a search for lower electronic states, in our DFT code, 7 runs (240 atoms): 706 to 3,098 s each on 16 vCPUs (AMD EPYC, AMD EPYC 9755, Intel Xeon, Intel Xeon 6975P-C, Intel Xeon Platinum 8259CL, Intel Xeon Platinum 8488C).", "r²SCAN band edges of the perfect crystal in our DFT code (12 atoms): 5 s on 16 vCPUs (AMD EPYC).", "HSE06 stresses of the perfect crystal, for its lattice, in our DFT code (12 atoms): 42 s on 16 vCPUs (AMD EPYC).", "HSE06 single point, with a search for lower electronic states, in our DFT code, 5 runs (240 atoms): 79 to 116 s each on one H100.", "HSE06 single point, with a search for lower electronic states, in our DFT code, 2 runs (240 atoms): 78 to 90 s each on one H200.", "HSE06 band edges of the perfect crystal in our DFT code (12 atoms): 14 s on 16 vCPUs (AMD EPYC).", "r²SCAN electronic permittivity of the perfect crystal in our DFT code (12 atoms): 29 s on 16 vCPUs (AMD EPYC).", "DD-PBE0 stresses of the perfect crystal, for its lattice, in our DFT code (12 atoms): 34 s on 16 vCPUs (AMD EPYC).", "DD-PBE0 single point, with a search for lower electronic states, in our DFT code, 5 runs (240 atoms): 90 to 152 s each on one H100.", "DD-PBE0 single point, with a search for lower electronic states, in our DFT code, 2 runs (240 atoms): 88 to 104 s each on one H200.", "DD-PBE0 band edges of the perfect crystal in our DFT code (12 atoms): 16 s on 16 vCPUs (AMD EPYC).", "PBEsol stresses of the perfect crystal, for its lattice, in our DFT code (12 atoms): 10 s on 16 vCPUs (AMD EPYC).", "PBEsol single point, with a search for lower electronic states, in our DFT code, 5 runs (240 atoms): 16 to 23 s each on one H100.", "PBEsol single point, with a search for lower electronic states, in our DFT code, 2 runs (240 atoms): 18 s each on one H200.", "PBEsol band edges of the perfect crystal in our DFT code (12 atoms): 4 s on 16 vCPUs (AMD EPYC).", "r²SCAN relaxation in our DFT code, 6 runs (240 atoms): 15 to 23 s each on one H100.", "r²SCAN single point, with a search for lower electronic states, in our DFT code, 3 runs (240 atoms): 35 to 37 s each on one H100."]}